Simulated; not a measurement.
{"step": "Ir(acac)(CO)2* + O* → Ir(CH3C(O)CC(CH3)O)(CO)2* + OH*", "covered_by": "O*, 14 in the cell, or 7.7 a nm²", "abbreviations": {"acac": "acetylacetonate, C5H7O2"}, "face": "Ir(211)", "about": "Part of a network of reactions for the thermal atomic layer deposition of Ir on itself. The slab was cut from the crystal at rev-vdW-DF2's lattice (a = 3.859 Å), and is 8.5 Å thick, with its lowest 50% of atoms held. It has (111) terraces three atoms wide, between (100) steps. In rev-vdW-DF2's tests of this slab with Cl, CO and an adatom, a finer k-mesh than the energies' moved an energy of adsorption by up to 0.008 eV (0.4%), a wider cell (where the site was the same) by 0.009 eV (0.5%), and more held layers by 0.02 eV (1.2%), where the percentages are of those energies' mean size.", "method": "Plane-wave PAW DFT in our DFT code. rev-vdW-DF2 made the structures and vibrations, from starts that learned potentials proposed, and r²SCAN+rVV10, optB88-vdW and RPBE are single points on those structures. optB88-vdW is close kin to rev-vdW-DF2, so their agreement shows little. RPBE has no dispersion, so it binds large fragments too weakly, to the slab and to each other. A star marks what is adsorbed. Energies are electronic, with no zero-point energy unless they say so. PET-MAD ran with D3 dispersion. The slab is Ir120, with its lowest 60 atoms held, in a cell of 1.82 nm² by 25 Å, with a dipole correction. Its k-mesh is 2×2 shifted for structures and 2×2 shifted for energies, which are extrapolated from a Gaussian smearing of 0.2 eV. Each energy had a search for lower electronic states. rev-vdW-DF2's also tested for a magnet, and the other methods have spin only where it found one. In a bond or a structure the slab's atoms are marked (s) and the layer's (l), and z is from the slab's highest atom under the layer alone. Atoms count as bonded within 1.22 times the sum of their covalent radii plus 0.1 Å, and hollows of different stacking aren't told apart. Wavenumbers are with the slab held still, so by the reduced mass the stretch of a bond to one of its atoms is too low, by up to about half where that atom is much the lighter. The layer is held still too, so the stretch of a heavy atom's bond to one of its light atoms can be several times too low. The layer's copies are spectators, and whatever the equation names is added to them. Every structure has that same count, which stay whole on the slab but are arranged anew, and its energy is taken against the layer alone, as its own search arranged it, which needn't be the lowest way. What is added can squeeze the spectators into the rest of a small cell, which can cost more than on a wide face at this coverage. Only a metal atom that is added, bare or in a complex, may bond to spectators, and not if one of its ligands is their like. Any other bond to one counts as another species, and so as another step. Whether such a layer would form, or last at a process's temperature, isn't tested here. Each reactant and product is at its lowest found, in a cell of its own with the whole layer. But Ir(acac)(CO)2* was sought by landing the free molecule, so a lower form may lie behind a barrier. A path may pass through such a form, and the values still count from the given one.", "the_layer_alone_in_rev-vdW-DF2": {"copies_by_their_bonds": {"O to 2 Ir": 10, "O to 3 Ir": 4}}, "search": "The learned potential PET-MAD began 18 scans and 40 guesses with the bonds half made, tried tops in 80 further arrangements of the spectators, and refined the lowest. DFT tried 1 of its lowest paths, and a lower one may exist. Moves between sites, of the spectators too, are taken to be faster than the step.", "known_errors": ["Against 15 barriers of small molecules on Ru, Rh, Ir and NiAl, derived from measurements (three are those of functionals that match molecular beams, one of them RPBE), the mean absolute error was 0.41 eV (46% of the mean size) in rev-vdW-DF2, 0.50 (55%) in r²SCAN+rVV10, 0.35 (39%) in optB88-vdW and 0.16 (18%) in RPBE. On average rev-vdW-DF2 put the 7 from the gas 0.56 eV (77%) too low, the 5 splittings on the surface 0.29 eV (31%) too low and the 3 recombinations 0.28 eV (22%) too high. In rev-vdW-DF2, 29 differences between them of over 0.2 eV (0.87 on average) were 58% off, and 86% had the right sign. So rev-vdW-DF2 missed our pass mark (0.2 eV and 25%, with differences under 50% off and 85% right in sign). RPBE met it. Trends between faces are barely tested. No measured case had a halogen, a precursor or a large ligand, or was on Mo or a silicide.", "In all 26 whole reactions that were checked against tabulated enthalpies (of metal halides, carbonyls and RuO₄), all four methods put the way from the gaseous precursor to the film too far uphill, by a mean 1.6 to 1.9 eV a molecule (47% to 57% of the mean size). Their spread doesn't show this error, and how it's shared among the steps is unknown.", "That check is of clean faces. Among spectators only two values were checked, water's binding among O on Ru and CO's barrier to burning among O on Rh (with 0.44 of a layer, against the measured 0.5), and the mean absolute error was 0.18 eV (20% of the mean size) in rev-vdW-DF2, 0.33 (37%) in r²SCAN+rVV10, 0.18 (21%) in optB88-vdW and 0.27 (30%) in RPBE. These are too few for a pass.", "A lower arrangement may exist. A fragment that is no step's reactant has seldom had such a start.", "Of 161 random states and tops on covered faces, a search twice as long from another seed found one lower by over 0.1 eV for 29 (18%), by 1.12 eV at most, and only a higher one for 25. It found one for 1 of the 2 that had none.", "In 14 random cases with no spin in the narrower cells, VASP's r²SCAN+rVV10 gave the saddles' heights over their two ends within 0.008 eV of this program's on average (1.0% of their mean size), and 0.04 eV at worst."], "outcome": "The top is a saddle that was converged on DFT's forces, with a negative curvature along its mode. DFT relaxations from its two sides gave the structures before and after it. Those could stop at 0.05 eV/Å, so either may be a shelf and no true minimum.", "rise_of_the_top_from_the_clean_face_eV": {"rev-vdW-DF2": 1.68, "r²SCAN+rVV10": 1.37, "optB88-vdW": 1.6, "RPBE": 2.63, "range": "1.26 eV, 69% of their mean size (0.31 eV without RPBE)", "signs": "agree"}, "in_rev-vdW-DF2": {"apart": {}, "along_the_path": {"before": {"eV_against_the_top_on_the_structures_mesh": -0.31, "parting_C8–H9_Å": 1.11, "forming_H9–O20_Å": 1.94, "bonded": "Ir to 5 Ir; O to 1 Ir; C to 1 Ir (×2); O to 2 Ir"}, "top": {"eV_against_the_top_on_the_structures_mesh": 0.0, "parting_C8–H9_Å": 1.37, "forming_H9–O20_Å": 1.24, "bonded": "Ir to 5 Ir; O to 1 Ir; C to 1 Ir (×2); O to 2 Ir"}, "after": {"eV_against_the_top_on_the_structures_mesh": -0.31, "parting_C8–H9_Å": 2.1, "forming_H9–O20_Å": 0.99, "bonded": "Ir to 5 Ir; O to 1 Ir; C to 1 Ir (×2); O to 2 Ir"}}, "at_the_top": {"bonds_to_the_slab_Å": {"Ir1–Ir(s)": [2.68, 2.69, 2.72, 2.75, 2.8], "O7–Ir(s)": [2.05], "C8–Ir(s)": [2.16], "C16–Ir(s)": [1.97], "O20–Ir(s)": [1.95, 1.97]}, "own_bonds_Å": {"C2–C6": 1.5, "C6–O7": 1.27, "C6–C8": 1.45, "C8–H9": 1.37, "C8–C10": 1.45, "C10–C11": 1.51, "Ir1–O15": 2.14, "C10–O15": 1.26, "Ir1–C16": 2.15, "C16–O17": 1.18, "Ir1–C18": 1.88, "C18–O19": 1.15, "H9–O20": 1.24}, "bader_charge_e": -0.66, "bader_charges_e": {"Ir1": 0.49, "C2": 0.01, "C6": 0.77, "O7": -1.03, "C8": -0.29, "C10": 0.81, "C11": 0.02, "O15": -1.06, "C16": 0.84, "O17": -1.06, "C18": 1.04, "O19": -1.06, "O20": -0.89}, "work_function_eV": {"the_layer_alone": 6.82, "with_it": 5.95}, "wavenumbers_cm-1": "1268i 53 71 71 87 107 113 117 125 135 165 169 209 211 218 241 261 278 290 318 325 405 435 452 458 463 491 514 519 538 595 633 643 678 811 967 983 989 1010 1013 1075 1229 1271 1337 1339 1345 1385 1409 1422 1429 1442 1489 1830 2029 2952 2955 3013 3015 3069 3081", "to_the_nearest_spectators_Å": ["O20–O(l) 2.56", "C18–O(l) 2.65", "H13–O(l) 2.69"], "structure_Å": "Ir1 0.00 0.00 0.78; C2 0.17 4.95 3.25; H3 -0.74 5.56 3.22; H4 -0.04 4.02 3.78; H5 0.93 5.53 3.80; C6 0.62 4.74 1.84; O7 0.50 5.78 1.12; C8 0.91 3.43 1.29; H9 -0.38 3.36 0.85; C10 1.41 2.42 2.21; C11 2.29 2.75 3.39; H12 1.74 2.51 4.32; H13 3.17 2.10 3.35; H14 2.62 3.80 3.41; O15 1.23 1.18 2.08; C16 -1.60 1.02 1.78; O17 -1.67 1.44 2.88; C18 0.57 -1.29 2.02; O19 0.99 -2.03 2.80; O20 -1.34 3.90 0.28; Ir(s) -0.34 1.39 -1.56; Ir(s) 0.18 -1.26 -1.58; Ir(s) 2.10 0.47 -0.88; Ir(s) -2.51 0.98 0.04; Ir(s) -1.95 -1.65 -0.05; Ir(s) 1.03 5.87 -0.86; Ir(s) 1.58 3.18 -0.75; Ir(s) -0.84 4.06 -1.62; Ir(s) -3.26 3.56 0.15; O(l) -3.33 5.03 1.43; O(l) -1.26 -3.02 1.16; O(l) 4.57 1.00 1.35"}}, "notes": ["Either they attract, or a lower state of one was missed, so no energy or rate is taken from theirs."], "run_times": ["a search for a fragment's layers with the learned potential PET-MAD (158 atoms): 4,424 s on 16 vCPUs (AMD EPYC).", "anneals by molecular dynamics, and relaxations with a learned potential, and not DFT (134 atoms): 85 s on one shared H100.", "relaxations with a learned potential, and not DFT (134 atoms): 1 s on one shared H100.", "rev-vdW-DF2 relaxation of a slab in our DFT code, 4 runs (134 atoms): 183 to 268 s each on 16 vCPUs (AMD EPYC, Intel Xeon).", "rev-vdW-DF2 single point on a slab in our DFT code, with a search for lower electronic states, 3 runs (134 to 154 atoms): 117 to 517 s each on 16 vCPUs (AMD EPYC).", "a search for a fragment's poses with the learned potential PET-MAD (139 atoms): 2,344 s on 16 vCPUs (Intel Xeon).", "a search for a step's saddles with the learned potential PET-MAD, 2 runs (140 to 154 atoms): 1,573 to 5,837 s each on 16 vCPUs (Intel Xeon).", "a search for a fragment's poses among spectators with the learned potential PET-MAD (153 atoms): 2,388 s on 16 vCPUs (AMD EPYC).", "rev-vdW-DF2 search for a saddle and its ends in our DFT code, with the learned potential PET-MAD choosing the steps (154 atoms): 6,870 s on 16 vCPUs (Intel Xeon).", "r²SCAN+rVV10 single point on a slab in our DFT code, with a search for lower electronic states, 2 runs (134 to 154 atoms): 341 to 521 s each on 16 vCPUs (AMD EPYC, Intel Xeon).", "optB88-vdW single point on a slab in our DFT code, with a search for lower electronic states, 2 runs (134 to 154 atoms): 153 to 365 s each on 16 vCPUs (Intel Xeon).", "RPBE single point on a slab in our DFT code, with a search for lower electronic states, 2 runs (134 to 154 atoms): 94 to 170 s each on 16 vCPUs (AMD EPYC, Intel Xeon).", "rev-vdW-DF2 force constants of an adsorbate by finite differences in our DFT code, 4 runs (154 atoms): 1,423 to 2,107 s each on 16 vCPUs (AMD EPYC)."]}